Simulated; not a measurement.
{"formula": "CoNi8", "space_group": "I4/mmm", "property": "Bader charges", "method": {"name": "r²SCAN, with Bader's analysis of the density", "program": "our DFT code", "known_error": "In our tests on over 100 crystals, our DFT code's and VASP's mean charges of an element differed by 0.01 e in the median, and by about 0.3 e at most, in perchlorates, where our DFT code's match a calculation with all the electrons."}, "notes": ["A Bader charge is not an oxidation state: in a salt it's usually smaller, and in an alloy it also counts how the atoms share the space.", "Our own script averages the atoms' charges, and gives any maximum of the density on a bond between two like atoms of a non-metal or metalloid to those atoms.", "Electrons between the atoms, as in an electride, count as an atom's unless the density has a maximum there.", "The remaining notes are on the crystal's structure and ground state.", "r²SCAN can give a metal moments that are too large, or that the real one lacks, and can choose the wrong order."], "values": {"mean_charges_e": {"Co": 0.23, "Ni": -0.03}, "mean_basin_volumes_Å3": {"Co": 10.2, "Ni": 10.6}}, "structure": {"cell": {"a": 7.366, "c": 3.49}, "sites": [["Co", "2a", 0, 0, 0], ["Ni", "8h", 0.3349, 0.3349, 0], ["Ni", "8i", 0.3323, 0, 0]], "relaxed_in": "r²SCAN", "starting_structure": "a calculated one from the Alexandria database"}, "ground_state": {"method": "r²SCAN", "program": "our DFT code", "energy_above_hull_meV_per_atom": 0, "magnetic_order": "ferromagnetic"}, "run_times": {"this_property": ["Our DFT code, r²SCAN single point with Bader charges (9 atoms, 1,280 k-points, spin-polarised): 45 s on 16 vCPUs (AMD EPYC)."]}}